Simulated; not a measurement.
{"formula": "FrAl(NH2)4", "space_group": "P4/n", "property": "spin–orbit splittings at the band edges", "method": {"name": "r²SCAN with spin–orbit coupling", "program": "dft", "known_error": "In our tests on 11 semiconductors with no atom heavier than tellurium, r²SCAN's split-off energies were typically 5% under the measured ones (in Carrier and Wei, arXiv:cond-mat/0403409), while its gaps are usually too narrow, and its spin splittings have had only one test against measurement (Sakano et al., arXiv:1205.3005)."}, "notes": ["The bands, and so the gap, were made self-consistent with spin–orbit coupling, with no atom moved.", "The crystal has an inversion, which with time reversal keeps every level twofold, so no band's spins are split.", "Coordinates of k are in the reciprocal axes of the conventional cell.", "The remaining notes are on the crystal's structure and ground state.", "Nearly all the compounds of Fr from which the hull is built are copies of like elements' compounds, so a missing competing phase is likelier than usual.", "The gap in r²SCAN+rVV10 is typically 20 to 30% too narrow, by our tests."], "structure": {"origin_choice": 2, "cell": {"a": 7.482, "c": 5.271}, "sites": [["Fr", "2c", 0.25, 0.25, 0.2532], ["Al", "2a", 0.25, 0.75, 0], ["N", "8g", 0.0758, 0.6768, 0.2257], ["H", "8g", 0.0321, 0.4039, 0.795], ["H", "8g", 0.0728, 0.7328, 0.4007]], "relaxed_in": "r²SCAN+rVV10", "starting_structure": "a guess, made by putting other elements into another crystal's structure, with its cell estimated from like compounds, by learned potentials and a fit to DFT's volumes"}, "values": {"r²SCAN_gap_without_the_coupling_eV": 3.77, "r²SCAN_gap_with_the_coupling_eV": 3.77, "valence_top_at": "near k = (0.5, 0.5, 0.1)", "conduction_bottom_at": "Γ", "valence_spin_splitting_meV": 0, "valence_spin_splitting_coefficient_α_eV_Å": 0, "conduction_spin_splitting_meV": 0, "conduction_spin_splitting_coefficient_α_eV_Å": 0}, "ground_state": {"method": "r²SCAN+rVV10", "program": "dft", "energy_above_hull_meV_per_atom": 0, "magnetic_order": "none"}, "notes_on_the_results": {"notes": ["Without the coupling, neither edge is a threefold level that lies clear of the other bands, so no split-off energy is given."]}, "run_times": {"this_property": ["r²SCAN single point (28 atoms, 45 k-points): 12 s on 4 vCPUs (Intel Xeon).", "r²SCAN single point (28 atoms, 128 k-points): 7 s on 16 vCPUs (Intel Xeon).", "r²SCAN single point with band energies, 2 runs (28 atoms, 45 k-points): 8 s (bands at 18 k-points) and 10 s (bands at 48 k-points) on 16 vCPUs (Intel Xeon).", "r²SCAN+SOC single point with band energies (28 atoms, 45 k-points, with a search for the band edges over many further k-points): 2.4 min on 16 vCPUs (Intel Xeon).", "Together these used 46 vCPU-minutes."]}}